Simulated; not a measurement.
{"formula": "Ir2CuSn4", "space_group": "R-3m", "property": "Mössbauer parameters", "of": {"nucleus": "119Sn"}, "method": {"name": "r²SCAN", "program": "dft", "known_error": "In our tests its isomer shifts missed 27 measured ones by 0.12 mm/s on average, and its splittings were typically a quarter off, and too large for tin(II)."}, "notes": ["The parameters are for atoms at rest. Velocities are for the γ ray of 23.87 keV. The splitting has the sign of eQVzz, for the excited level's tabulated quadrupole moment Q of −132 mb (Stone, IAEA, INDC(NDS)-0833, 2021). A site's number counts its element's sites in the structure's order.", "The isomer shift is against CaSnO₃ or SnO₂, from the density at the nucleus by a straight line that is fitted to the measured shifts of 27 sites. How well it ranks similar crystals hasn't been tested.", "Spin–orbit coupling is left out, which can move the gradients at and beside Ir and Sn. In our tests it moved some heavy elements' by next to nothing, and Bi's in Bi₂Se₃ by over half."], "values": {"sites": {"Sn1": {"isomer_shift_mm_per_s": 1.65, "quadrupole_splitting_mm_per_s": -0.21, "Vzz_1e21_V_per_m2": 2.48, "asymmetry": 0, "Vzz_axis": "along c (towards a neighbouring Ir)"}, "Sn2": {"isomer_shift_mm_per_s": 1.9, "quadrupole_splitting_mm_per_s": -1.06, "Vzz_1e21_V_per_m2": 12.8, "asymmetry": 0, "Vzz_axis": "along c"}}, "mean_isomer_shift_mm_per_s": 1.78}, "structure": {"cell": {"a": 4.247, "c": 27.265}, "sites": [["Ir", "6c", 0, 0, 0.0953], ["Cu", "3a", 0, 0, 0], ["Sn", "6c", 0, 0, 0.1996], ["Sn", "6c", 0, 0, 0.3828]], "relaxed_in": "r²SCAN", "starting_structure": "a calculated one from the Alexandria database"}, "ground_state": {"method": "r²SCAN", "program": "dft", "energy_above_hull_meV_per_atom": 64, "magnetic_order": "none"}, "notes_on_the_results": {"notes": ["By Löwdin's projections, Sn1's valence shell holds 1.36 s and 2.53 p electrons, of which the p orbital along the axis of Vzz holds 0.85 electrons, and the two across it 0.84 each on average; Sn2's valence shell holds 1.53 s and 2.66 p electrons, of which the p orbital along the axis of Vzz holds 0.79 electrons, and the two across it 0.93 each on average. These counts move charge from anions to cations, so they compare only between sites with like neighbours, and to about 0.03 electron. In our tests an imbalance of under 0.2 electron followed the gradient poorly. In a few test crystals an s electron was worth about +3.6 mm/s of shift, and a p electron −0.4."]}, "run_times": {"this_property": ["r²SCAN single point with electric field gradients (7 atoms, 3,267 k-points): 14 s on 16 vCPUs (AMD EPYC).", "r²SCAN single point with electric field gradients (7 atoms, 1,350 k-points): 30 s on 4 vCPUs (AMD EPYC).", "r²SCAN single point (7 atoms, 722 k-points): 26 s on 4 vCPUs (Intel Xeon).", "Together these used 7.5 vCPU-minutes."]}}